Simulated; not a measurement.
{"formula": "Ba5Ta4O15", "space_group": "P-3m1", "property": "core-level binding energy in X-ray photoemission", "of": {"line": "O 1s"}, "method": {"name": "HSE06 without the valence electrons' spin–orbit coupling, with a core electron taken out of one atom in a supercell of 72 atoms, and the valence electrons relaxed (ΔSCF)", "program": "dft", "known_error": "In our tests without moments, this calculation in HSE06 missed 25 measured lines of B to Ti by 0.45 eV on average, mostly on the low side."}, "notes": ["The hole leaves the supercell charged. The DFT code adds 0.45 eV for its periodic images, with the electrons' permittivity of 4.1 to 4.5 that it gives in r²SCAN.", "Counted from the valence band's top, an energy tells as much of that top as of the atom's charge, and a spectrum that is counted from the Fermi level would lie higher.", "The sites of O are numbered as the structure lists them, and a value without a site is the mean over its atoms.", "The energies are the calculation's own, with no measured line to set their scale. In the supercell, the DFT code's search for a lower state of the electrons was off. Satellites, vibrations and surfaces are left out.", "The remaining notes are on the crystal's structure and ground state.", "In a wide-gap oxide of Ti, V, Nb, Ta, Mo or W, the gap in r²SCAN is typically 0 to 15% below the measured edge of absorption, by our tests.", "With spin–orbit coupling a gap in r²SCAN is usually too narrow, so it needn't be nearer the real one than the gap without."], "values": {"binding_energy_from_the_valence_band_top_eV": 526.4, "binding_energy_from_the_valence_band_top_by_site_eV": {"O1": 526.62, "O2": 526.04, "O3": 526.66}, "counted_from": "the valence band's top"}, "structure": {"cell": {"a": 5.8, "c": 11.85}, "sites": [["Ba", "1a", 0, 0, 0], ["Ba", "2d", "1/3", "2/3", 0.2114], ["Ba", "2d", "1/3", "2/3", 0.5681], ["Ta", "2c", 0, 0, 0.3137], ["Ta", "2d", "1/3", "2/3", 0.8962], ["O", "3e", 0.5, 0, 0], ["O", "6i", 0.1633, 0.8367, 0.3859], ["O", "6i", 0.1689, 0.8311, 0.8093]], "relaxed_in": "r²SCAN", "starting_structure": "a measured one from the Crystallography Open Database"}, "ground_state": {"method": "r²SCAN", "program": "dft", "energy_above_hull_meV_per_atom": 0, "magnetic_order": "none"}, "notes_on_the_results": {"notes": ["The same calculation in plain r²SCAN gives a mean of 527.76 eV. Part of that difference is the core's own, and alike in all of the element's crystals."]}, "run_times": {"this_property": ["HSE06 single point (24 atoms, 24 k-points): 24 s on 16 vCPUs (AMD EPYC).", "r²SCAN DFPT permittivity and Born charges with their ground state (24 atoms, 36 k-points, 36-point k-mesh for the density and further k-points of its own for the field's response): 22 s on 16 vCPUs (AMD EPYC).", "pydefect, image-charge correction: 3 s on 4 vCPUs (AMD EPYC).", "HSE06 ΔSCF core-level binding energy from a ground state and a spin-polarised core-hole run, 3 runs (72 atoms, 2×2×2 k-mesh): 13 to 29 min each on 32 vCPUs, summing to 64 min.", "r²SCAN single point (24 atoms, 24 k-points): 11 s on 4 vCPUs (AMD EPYC).", "r²SCAN ΔSCF core-level binding energy from a ground state and a spin-polarised core-hole run, 3 runs (72 atoms, 2×2×2 k-mesh): 68 to 73 s each on 16 vCPUs (AMD EPYC), summing to 3.5 min.", "Together these used 35 vCPU-hours."]}}